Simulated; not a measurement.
{"formula": "La2Rh2AuSi3", "space_group": "Amm2", "property": "optical response and colour of a metal", "method": {"name": "r²SCAN", "program": "dft", "known_error": "In our tests on 21 metals, its reflectance near 633 nm missed the measured one by 4 percentage points in the median, but by 19 to 28 in copper, TiN and AuAl₂, and in an earlier test by 38 in VN."}, "notes": ["The spectrum is that of independent particles, without local fields or spin–orbit coupling. The free electrons' damping isn't calculated, but taken as 0.1 eV. The transitions between bands are smeared by 0.1 eV, and their lifetimes, which would smooth peaks and dips, are left out.", "A reflectance is a flat surface's at normal incidence, and the colour is that of its mirror reflection in daylight. They and ε are means over polarisations. The film is free-standing and has that mean ε, and the sunlight is AM1.5G. The sphere is far smaller than the wavelength, and a value for a range is a mean over photon energy.", "r²SCAN misplaces the f levels of La, so the transitions from or to them are unreliable.", "The lowest plasmon is taken as the first energy at which ε₁ rises through zero with an ε₂ under 2, or under 5 if that zero is sharp. The strongest peak of energy loss can lie far higher. Over 8 eV ε₁ often grazes zero, so the plasmon can be many eV wide, and another zero could have counted. Its energy hasn't been tested against measurement."], "structure": {"cell": {"a": 4.202, "b": 4.176, "c": 17.772}, "sites": [["La", "2a", 0, 0, 0], ["La", "2b", 0.5, 0, 0.2132], ["Rh", "2a", 0, 0, 0.3572], ["Rh", "2b", 0.5, 0, 0.8568], ["Au", "2a", 0, 0, 0.6431], ["Si", "2a", 0, 0, 0.7887], ["Si", "2b", 0.5, 0, 0.4272], ["Si", "2b", 0.5, 0, 0.5662]], "relaxed_in": "r²SCAN", "starting_structure": "a guess, made by putting other elements into another crystal's structure, and relaxing or resizing it with learned potentials"}, "values": {"unscreened_plasma_energy_of_free_electrons_eV": 3.25, "least_unscreened_plasma_energy_over_polarisations_eV": 2.81, "polarisation_of_plasmon_and_onset": "along c", "lowest_plasmon_eV": 14.75, "interband_onset_eV": null, "reflectance_percent": {"450 nm": 42, "550 nm": 44, "633 nm": 47, "650 nm": 48}, "permittivity_at_633_nm": {"ε1": 2.1, "ε2": 14}, "interband_ε2": {"0.5 eV": 51, "0.75 eV": 24, "1 eV": 21, "1.25 eV": 23, "1.5 eV": 18, "2 eV": 13, "3 eV": 13, "5 eV": 9.3}, "colour_CIELAB": {"L*": 72, "a*": 1, "b*": 2, "C*": 2}, "sunlight_absorbed_by_an_opaque_piece_percent": 49, "daylight_through_a_10_nm_film_percent": 33, "width_of_hyperbolic_range_eV": 0.0, "absorption_of_a_small_sphere_in_water_um2_per_um3": {"400 to 700 nm": 16, "700 to 1350 nm": 6.5}, "mean_interband_ε2_from_800_to_2500_nm": 25}, "ground_state": {"method": "r²SCAN", "program": "dft", "energy_above_hull_meV_per_atom": 2, "magnetic_order": "none"}, "notes_on_the_results": {"notes": ["The free electrons' plasma energy is 3.25 eV (3.1 along a, 2.8 along b and 3.8 along c). The plasmon is given for light polarised along c, where the crystal conducts best. That polarisation's ε₁ first rises through zero at 2.08 eV, but with an ε₂ of 10 that is too damped to count as a plasmon. The lowest zero that is sharp, or has little loss, is the plasmon at 14.75 eV.", "Up to 8 eV, the mean ε₂ of the transitions between bands has a local peak of 11 at 4.6 eV. For light polarised along c, the ε₂ of the transitions between bands is already over 1 at 0.3 eV, the lowest energy that is looked at, so no onset is given. A clear window, in which it stays under 1 just above the plasmon, is looked for only where the plasmon lies under 5 eV.", "At 633 nm, by axis, ε is 4.8 + 14i along a, 5.1 + 16i along b and −3.4 + 11i along c. Depending on the polarisation, it reflects 43% along a, 45% along b and 52% along c, a contrast of 9 points.", "The absorption of a small sphere of it in water has no strong, clear peak between 0.5 and 5 eV, but rises to 50 μm² per μm³ by 5 eV. The sphere's plasmon needs ε₁ near −3.5 and a small ε₂.", "From 0.58 eV to 2.07 eV, ε₁ is negative for one polarisation and positive for another, and that is the widest of several such stretches. But to count as hyperbolic it has to be larger in size than ε₂ in both, and no such range is 0.05 eV wide. Within that stretch it comes nearest at 0.96 eV, where ε is 11 + 22i along a, 9.1 + 21i along b and −13 + 20i along c."]}, "run_times": {"this_property": ["r²SCAN single point with independent-particle optics (8 atoms, 432 k-points, 125 bands, k·p interpolation between the k-points): 2.5 min on 4 vCPUs (AMD EPYC)."]}}